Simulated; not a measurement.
{"material": "amorphous Ga₂₆Sb₂₀Te₅₄", "family": "selector and phase-change alloys", "design": {"base": "Te", "second": "Sb", "second_percent": 20, "third": "Ga", "third_percent": 26, "fourth": null, "fourth_percent": 0}, "nominal_atomic_percent": {"Ga": 26.0, "Sb": 20.0, "Te": 54.0}, "method": "One cell of this glass, which learned potentials quenched from the melt and DFT then relaxed. One cell's values scatter about the glass's. The melts were cooled under a load, which was chosen to bring six trial glasses near their measured densities. So fast a quench leaves more disorder than a real glass has, and the composition may really crystallise or unmix. VASP then calculated the cells in r²SCAN+rVV10 at one k-point, without spin. A cell counts as relaxed if no force is over 0.15 eV/Å. A learned potential proposes how the ions follow a strain or a field, and directions in which it slides are pinned. That can leave one cell's modulus a fifth too high. The moduli are Voigt's averages, an upper bound. Neighbours are counted within 0.4 Å of the sum of their covalent radii but not across four-membered rings, and their means are over the atoms. The mean bond length averages each kind of bond's median. The formation energy is from the elements' crystals and molecules, whose runs had their own cutoff and k-meshes, with no correction. The electrons' responses are plain r²SCAN's. The spectrum is of independent electrons on a finer mesh, with the empty bands raised by HSE06's shift. Tauc's line is fitted where α is 100,000 to 400,000 per cm. The index is at 1550 nm, from that spectrum alone. The index leaves out the defects' absorption, below the Tauc gap or under 0.25 eV in r²SCAN. A nearly gapless cell's index can be a fifth from the others'.", "check_against_measurements": {"summary": "Against measurements on chalcogenide films and glasses, this method's mean error, and its root-mean-square error in a change, were: density 3% low and 4% (32 cases, and 1 with no value); Young's modulus 14% low and 20% (32 cases); index 7% high and 11% (18 cases); dielectric constant κ 4% high and 24% (8 cases, and 2 with no value); Tauc gap 22% low and 29% (27 cases). Over amorphous materials of all sorts, they were 1% high and 2% for 50 bond lengths, and 1% high and 13% for 53 coordination numbers. Between like materials the Tauc gap did no better than predicting no change. There were too few cases to judge dielectric constant κ. No formation energy or thermal conductivity was compared.", "properties": {"density": {"bar": "met", "least_change_taken_as_resolved": "10%"}, "Young's modulus": {"bar": "missed, with an error in a change of 20%, against a bar of 13% and 44% for predicting no change", "least_change_taken_as_resolved": "22%"}, "refractive index": {"bar": "missed, with an error in a change of 11%, against a bar of 3.5% and 22% for predicting no change", "least_change_taken_as_resolved": "13%"}, "mean bond length": {"bar": "missed, with an error in a change of 2.7% among films, against a bar of 2% and 22% for predicting no change", "least_change_taken_as_resolved": "4%"}, "mean coordination number": {"bar": "missed, with an error in a change of 13% (15% among films), against a bar of 10% and 69% for predicting no change", "least_change_taken_as_resolved": "17%"}}, "failed": {"Tauc gap, between like materials": "an error in a change of 29%, against a bar of 9% and 24% for predicting no change"}}, "atoms_in_the_cell": {"Ga": 26, "Sb": 20, "Te": 54}, "density_g_per_cm3": 5.551, "youngs_modulus_gpa": 28.22, "mean_coordination": 3.0, "mean_bond_length_angstrom": 2.73, "formation_energy_ev_per_atom": -0.173, "static_dielectric_constant": 25.579, "refractive_index": 3.959, "tauc_gap_ev": 0.76, "bulk_modulus_gpa": 20.433, "shear_modulus_gpa": 11.112, "electronic_dielectric_constant": 14.372, "hse06_gap_between_levels_at_gamma_ev": 1.101, "failures": [], "structure_from_the_learned_potential": {"cubic_cell_side_angstrom": 14.85, "positions_angstrom": {"Ga": [[7.475, 5.153, 0.789], [14.022, 12.5, 1.686], [4.697, 8.585, 11.891], [6.731, 10.954, 3.586], [12.529, 0.489, 11.493], [7.329, 7.715, 8.301], [10.649, 7.049, 1.229], [3.714, 2.08, 13.549], [10.175, 1.579, 9.373], [14.1, 7.082, 7.33], [1.153, 13.909, 13.347], [0.76, 12.859, 9.985], [10.638, 12.555, 4.045], [10.82, 7.414, 6.763], [13.655, 6.412, 3.757], [8.535, 4.409, 7.144], [4.665, 12.547, 11.373], [11.076, 5.703, 14.152], [8.41, 14.398, 11.399], [8.682, 10.83, 6.231], [6.062, 1.568, 8.188], [8.256, 13.494, 0.885], [6.186, 9.802, 14.643], [1.878, 6.462, 10.112], [3.471, 5.171, 13.402], [2.721, 10.364, 2.904]], "Sb": [[12.989, 14.158, 6.743], [14.158, 1.682, 8.037], [3.652, 1.328, 4.491], [9.77, 2.252, 0.207], [3.255, 14.419, 6.847], [11.885, 12.421, 0.06], [3.917, 3.924, 2.621], [6.565, 0.987, 4.488], [3.126, 14.23, 2.361], [9.603, 11.015, 12.265], [12.329, 8.313, 10.709], [2.401, 3.631, 8.03], [3.624, 7.759, 7.109], [1.102, 3.686, 1.868], [0.379, 0.576, 5.557], [14.089, 8.626, 14.456], [12.519, 3.357, 6.361], [12.934, 10.721, 12.743], [2.766, 6.297, 4.778], [6.273, 7.751, 5.817]], "Te": [[6.003, 10.598, 6.117], [3.795, 14.303, 13.26], [1.42, 3.489, 13.888], [13.215, 12.089, 4.142], [0.493, 14.82, 0.999], [9.538, 13.25, 6.341], [9.95, 2.146, 6.811], [10.776, 13.897, 10.093], [4.144, 10.779, 13.304], [11.811, 2.912, 10.85], [2.383, 7.389, 12.522], [1.755, 8.904, 4.815], [4.812, 5.871, 0.718], [6.141, 3.451, 6.342], [13.978, 11.968, 8.227], [1.087, 10.82, 0.9], [6.655, 7.633, 13.263], [9.555, 9.308, 8.151], [11.484, 5.022, 3.001], [7.608, 0.32, 13.823], [0.595, 4.22, 10.077], [12.187, 9.114, 1.613], [6.165, 14.104, 6.838], [13.106, 1.747, 4.095], [4.815, 1.783, 1.032], [3.645, 1.346, 9.239], [12.451, 3.729, 0.637], [0.784, 11.428, 12.235], [2.365, 12.434, 4.462], [8.165, 3.187, 2.393], [9.276, 6.026, 5.23], [8.802, 4.423, 13.372], [4.938, 3.655, 11.92], [9.304, 10.218, 3.689], [8.185, 5.536, 9.45], [13.141, 6.328, 12.558], [12.866, 8.455, 5.394], [10.287, 14.411, 2.233], [5.43, 9.16, 9.5], [6.278, 13.343, 2.648], [12.261, 0.233, 14.022], [8.192, 7.405, 1.848], [4.2, 5.664, 9.029], [5.133, 9.334, 2.245], [3.188, 12.145, 9.273], [7.68, 1.876, 10.256], [9.696, 8.259, 11.933], [0.341, 0.382, 11.141], [8.565, 10.944, 0.079], [0.759, 8.488, 8.906], [0.603, 6.473, 1.791], [0.304, 5.157, 5.729], [7.187, 12.227, 10.61], [12.057, 6.003, 8.635]]}}, "structure_relaxed_by_dft": {"cubic_cell_side_angstrom": 14.936, "positions_angstrom": {"Ga": [[7.576, 5.099, 0.842], [14.247, 12.45, 1.484], [4.842, 8.709, 11.98], [6.823, 11.043, 3.606], [12.609, 0.528, 11.559], [7.459, 7.818, 8.37], [10.693, 7.035, 1.21], [3.731, 2.164, 13.679], [10.217, 1.716, 9.539], [14.275, 7.059, 7.334], [1.118, 14.018, 13.43], [0.67, 12.803, 10.224], [10.789, 12.575, 4.025], [10.959, 7.406, 6.8], [13.757, 6.403, 3.722], [8.694, 4.385, 7.123], [4.643, 12.813, 11.384], [11.148, 5.594, 14.284], [8.303, 14.599, 11.476], [8.869, 10.906, 6.282], [6.079, 1.623, 8.347], [8.31, 13.425, 0.861], [6.348, 9.887, 14.764], [1.893, 6.604, 10.191], [3.493, 5.315, 13.484], [2.86, 10.46, 2.904]], "Sb": [[12.805, 14.369, 7.535], [14.746, 1.568, 7.925], [3.174, 1.429, 4.595], [9.854, 2.151, 0.252], [2.925, 14.637, 7.064], [11.986, 12.486, 14.883], [3.962, 4.044, 2.673], [6.107, 1.138, 4.641], [3.082, 14.327, 2.458], [9.394, 10.663, 12.261], [12.301, 8.149, 10.745], [2.377, 3.72, 8.086], [3.756, 7.897, 7.173], [1.145, 3.86, 1.91], [14.629, 14.604, 5.371], [13.798, 8.955, 14.106], [12.915, 3.201, 6.348], [12.366, 10.912, 12.337], [2.896, 6.456, 4.8], [6.399, 7.853, 5.884]], "Te": [[6.183, 10.712, 6.172], [3.768, 14.468, 13.355], [1.457, 3.622, 14.031], [13.407, 12.111, 3.977], [0.515, 14.893, 1.047], [9.749, 13.329, 6.306], [10.196, 2.165, 6.945], [10.699, 14.089, 10.272], [4.388, 10.95, 13.326], [11.85, 2.974, 11.081], [2.455, 7.568, 12.594], [1.857, 9.028, 4.861], [4.914, 5.937, 0.716], [6.168, 3.51, 6.481], [14.076, 11.997, 8.272], [1.222, 10.715, 0.904], [6.742, 7.673, 13.402], [9.736, 9.361, 8.202], [11.591, 4.957, 3.081], [7.641, 0.252, 13.945], [0.571, 4.372, 10.117], [12.245, 9.094, 1.516], [5.943, 14.311, 6.917], [13.08, 1.633, 4.014], [4.757, 1.838, 1.112], [3.627, 1.454, 9.367], [12.533, 3.666, 0.687], [0.745, 11.579, 12.515], [2.716, 12.445, 4.582], [8.293, 3.123, 2.433], [9.416, 6.031, 5.234], [8.866, 4.341, 13.511], [4.884, 3.739, 11.969], [9.42, 10.244, 3.742], [8.268, 5.561, 9.399], [13.244, 6.351, 12.757], [12.999, 8.432, 5.386], [10.47, 14.306, 2.074], [5.567, 9.268, 9.576], [6.399, 13.416, 2.675], [12.508, 0.203, 14.089], [8.258, 7.368, 1.898], [4.204, 5.768, 9.107], [5.24, 9.355, 2.284], [3.1, 12.295, 9.348], [7.721, 2.075, 10.374], [9.669, 7.892, 11.917], [0.314, 0.374, 11.155], [8.77, 10.875, 0.172], [0.759, 8.575, 8.889], [0.506, 6.637, 1.704], [0.429, 5.197, 5.642], [6.957, 12.816, 10.23], [12.228, 5.907, 8.579]]}}, "run_times": ["melt and quench on a learned NEP in LAMMPS, and an anneal on PET-MAD-S 1.6, 6 runs (100 atoms): 860 to 1,133 s each on 4 vCPUs (AMD EPYC).", "r²SCAN+rVV10 relaxation in VASP, 6 runs (100 atoms): 649 to 1,509 s each on 16 vCPUs (AMD EPYC).", "r²SCAN response to a field in VASP, 4 runs (100 atoms): 1,220 to 4,271 s each on 16 vCPUs (Intel Xeon).", "r²SCAN+rVV10 elastic constants in VASP, 6 runs (100 atoms): 759 to 1,024 s each on 16 vCPUs (AMD EPYC, Intel Xeon).", "HSE06 levels in VASP, 4 runs (100 atoms): 206 to 268 s each on 16 vCPUs (AMD EPYC, Intel Xeon).", "r²SCAN optical spectrum in VASP, 4 runs (100 atoms): 413 to 1,109 s each on 16 vCPUs (AMD EPYC, Intel Xeon).", "r²SCAN+rVV10 force constants in VASP, 3 runs (100 atoms): 617 to 746 s each on 16 vCPUs (AMD EPYC, Intel Xeon)."]}